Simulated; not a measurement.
{"material": "amorphous Si₀.₆B₀.₄O₀.₇₂N₀.₇₂ on GaN", "family": "amorphous insulators on GaN and silicon carbide", "design": {"channel": "GaN", "host": "Si", "guest": "B", "share": 0.4, "nitrogen": 0.5}, "what": "one cell of amorphous Si₀.₆B₀.₄O₀.₇₂N₀.₇₂", "formula": "B22N40O39Si33", "method": "Quenched from the melt with the learned potential PET-MAD, which also gave the vibrations, and relaxed with its cell in r²SCAN (our DFT code). The gap with vibrations is from one snapshot, so its difference from the gap at rest is noisy. A gap is at Γ. It passes over one filled level for every 20 anions, and up to as many empty ones that are spread over fewer than ten atoms. The optical permittivity is from r²SCAN in VASP.", "check_against_measurements": {"summary": "Barriers for holes were compared with 18 photoemission values from three groups, mostly of simple oxides on GaN. A change of insulator within one group's values was 0.63 eV off, against 1.03 eV for predicting no change, but among the metal oxides alone it was hardly better than predicting no change. Barriers for electrons failed the same check (1.6 eV off, no better than no change), and oxynitrides, the interface's own dipole and the other properties are unchecked.", "properties": {"barrier for holes": {"bar": "missed, with an error in a change of 0.63 eV, where 0.5 was allowed and predicting no change gives 1.03", "least_change_taken_as_resolved": "0.65 eV"}}, "failed": {"barrier for electrons": "an error in a change of 1.63 eV, against a bar of 0.50 and 1.60 for predicting no change"}}, "known_limit": "Against 12 measured cases on GaN and SiC, ten of this method's conduction edges were within about 0.8 eV, as often high as low. MgO's was about 3 eV too low, and that of an oxide of Al and Ti 1.5 eV too high. So a change in the barrier for electrons between insulators was no better than predicting none.", "caveats": ["By our own rule, a cell is partly crystallised if its cations' strongest Bragg peak is over half a perfect crystal's. Glassy ones have 0.15 to 0.4 of it, and some lie between.", "The hybrid's gaps of these glasses can miss those of real films by about 2 eV either way. Silica's is 9.9 eV against a measured 8.9 (Afanas'ev and Stesmans, 2000), and MgO's barriers on GaN are 2.3 eV for holes and 0.1 for electrons, against a measured 1.2 and 2.8 (Supardan and colleagues, 2019)."], "quench_ps": 13.8, "partly_crystallised": false, "density_g_cm3": 2.294, "optical_permittivity_zz": 2.769, "gap_ev": {"r2scan": 4.377, "hse06": 5.29, "dielectric_dependent_pbe0": 7.085, "dielectric_dependent_pbe0_with_vibrations": 6.752}, "cations": {"B": {"anions_around": 2.909, "median_bond_angstrom": 1.43}, "Si": {"anions_around": 4.0, "median_bond_angstrom": 1.701}}, "largest_force_left_ev_angstrom": 0.043, "structure_from_learned_potential": {"lattice_angstrom": [[11.922, 0.0, 0.0], [0.0, 11.922, 0.0], [0.0, 0.0, 11.922]], "sites_fractional": [["N", 0.7516, 0.5056, 0.3749], ["B", 0.7403, 0.5613, 0.0587], ["O", 0.5937, 0.0299, 0.8501], ["N", 0.0856, 0.6856, 0.5481], ["Si", 0.2183, 0.6437, 0.0201], ["N", 0.1624, 0.2813, 0.857], ["B", 0.5251, 0.4989, 0.3334], ["Si", 0.6845, 0.7468, 0.9232], ["O", 0.9454, 0.217, 0.9034], ["O", 0.2433, 0.9535, 0.656], ["Si", 0.1309, 0.4605, 0.3755], ["N", 0.1391, 0.8812, 0.9884], ["N", 0.3882, 0.5296, 0.8101], ["N", 0.6524, 0.7562, 0.25], ["Si", 0.2285, 0.842, 0.7351], ["N", 0.013, 0.4193, 0.974], ["Si", 0.7017, 0.4265, 0.2594], ["Si", 0.6142, 0.9386, 0.9456], ["Si", 0.0564, 0.7934, 0.9016], ["O", 0.1067, 0.673, 0.954], ["B", 0.0015, 0.7188, 0.4608], ["O", 0.9368, 0.2221, 0.1523], ["B", 0.7377, 0.745, 0.1608], ["O", 0.4159, 0.9556, 0.4455], ["Si", 0.8893, 0.4835, 0.6899], ["N", 0.6393, 0.9906, 0.287], ["O", 0.3248, 0.7466, 0.7191], ["O", 0.0326, 0.7244, 0.215], ["B", 0.7308, 0.2213, 0.344], ["N", 0.02, 0.9555, 0.2115], ["N", 0.614, 0.2027, 0.3765], ["N", 0.1004, 0.107, 0.031], ["B", 0.8187, 0.0203, 0.6627], ["O", 0.3264, 0.3318, 0.475], ["N", 0.9914, 0.4469, 0.3403], ["Si", 0.5149, 0.7175, 0.2487], ["O", 0.2269, 0.9795, 0.1725], ["B", 0.9868, 0.4631, 0.2202], ["Si", 0.0608, 0.673, 0.6925], ["O", 0.2306, 0.6864, 0.1477], ["B", 0.5474, 0.5224, 0.137], ["Si", 0.7247, 0.875, 0.2944], ["N", 0.5519, 0.5363, 0.4502], ["Si", 0.2873, 0.2609, 0.7832], ["B", 0.6496, 0.1027, 0.7818], ["Si", 0.1875, 0.5766, 0.5626], ["O", 0.7832, 0.9198, 0.4123], ["O", 0.9858, 0.0438, 0.3963], ["O", 0.4094, 0.16, 0.5257], ["N", 0.7222, 0.6823, 0.0511], ["N", 0.4182, 0.3237, 0.8152], ["B", 0.8569, 0.8856, 0.9316], ["O", 0.5269, 0.1669, 0.1804], ["O", 0.8251, 0.5157, 0.992], ["N", 0.5469, 0.8067, 0.9236], ["Si", 0.4359, 0.7902, 0.0072], ["N", 0.93, 0.6284, 0.732], ["B", 0.343, 0.2491, 0.5516], ["Si", 0.666, 0.0694, 0.4068], ["Si", 0.541, 0.0304, 0.1889], ["Si", 0.0728, 0.2022, 0.1417], ["Si", 0.3096, 0.6129, 0.7164], ["N", 0.3371, 0.5824, 0.5754], ["Si", 0.3305, 0.0098, 0.752], ["O", 0.1454, 0.4601, 0.5087], ["O", 0.4708, 0.7417, 0.1251], ["O", 0.9297, 0.6413, 0.4174], ["N", 0.9627, 0.3842, 0.7444], ["O", 0.2172, 0.3729, 0.3175], ["O", 0.0771, 0.0646, 0.8273], ["O", 0.7897, 0.1355, 0.3955], ["N", 0.1713, 0.5788, 0.7082], ["B", 0.4307, 0.4305, 0.7541], ["Si", 0.1697, 0.1398, 0.8927], ["N", 0.3484, 0.899, 0.039], ["N", 0.0836, 0.5139, 0.1639], ["O", 0.486, 0.5135, 0.0354], ["N", 0.7736, 0.2999, 0.2615], ["B", 0.8623, 0.6994, 0.8064], ["O", 0.3462, 0.6793, 0.9638], ["O", 0.1733, 0.5922, 0.3462], ["N", 0.1003, 0.7928, 0.7645], ["N", 0.4216, 0.9606, 0.2329], ["N", 0.8278, 0.8209, 0.2051], ["O", 0.4487, 0.7889, 0.3449], ["O", 0.1532, 0.3066, 0.1127], ["N", 0.3008, 0.1251, 0.8316], ["O", 0.5521, 0.6179, 0.6648], ["Si", 0.9622, 0.8304, 0.2599], ["N", 0.5611, 0.3916, 0.2858], ["Si", 0.0157, 0.3317, 0.8557], ["N", 0.6032, 0.2091, 0.7663], ["Si", 0.8899, 0.5114, 0.426], ["B", 0.6755, 0.5568, 0.4587], ["O", 0.7507, 0.4899, 0.7105], ["O", 0.6015, 0.0318, 0.5225], ["N", 0.9846, 0.8291, 0.408], ["N", 0.9147, 0.9796, 0.9708], ["B", 0.8694, 0.3063, 0.1898], ["O", 0.0959, 0.1407, 0.2609], ["N", 0.2484, 0.5024, 0.0071], ["O", 0.7517, 0.0693, 0.7325], ["O", 0.7209, 0.6207, 0.5448], ["N", 0.9136, 0.7822, 0.8873], ["Si", 0.6886, 0.6083, 0.6828], ["B", 0.5134, 0.2601, 0.7927], ["B", 0.4279, 0.9035, 0.3435], ["O", 0.9011, 0.4708, 0.5522], ["Si", 0.4659, 0.0374, 0.5432], ["O", 0.2827, 0.261, 0.6486], ["B", 0.9109, 0.451, 0.0321], ["B", 0.3085, 0.3204, 0.3628], ["B", 0.332, 0.9439, 0.1512], ["N", 0.8976, 0.4217, 0.153], ["N", 0.2935, 0.9063, 0.8455], ["N", 0.4994, 0.574, 0.2442], ["Si", 0.5166, 0.2549, 0.2871], ["B", 0.2581, 0.899, 0.9571], ["O", 0.4715, 0.4264, 0.6484], ["N", 0.7386, 0.8774, 0.9356], ["Si", 0.4756, 0.5458, 0.5721], ["N", 0.6696, 0.4958, 0.1339], ["Si", 0.1306, 0.4294, 0.0556], ["Si", 0.9161, 0.944, 0.4627], ["Si", 0.9781, 0.0867, 0.9236], ["N", 0.7366, 0.6901, 0.7986], ["B", 0.0337, 0.0464, 0.2933], ["Si", 0.3785, 0.5334, 0.954], ["O", 0.4448, 0.0109, 0.6763], ["Si", 0.1308, 0.634, 0.2244], ["Si", 0.1098, 0.9702, 0.0987], ["O", 0.3807, 0.2615, 0.2983], ["O", 0.5777, 0.9896, 0.0653], ["N", 0.8893, 0.973, 0.5962]]}, "structure_after_r2scan": {"lattice_angstrom": [[11.756, -0.033, -0.087], [-0.033, 12.314, -0.201], [-0.087, -0.201, 11.748]], "sites_fractional": [["N", 0.7504, 0.5094, 0.3759], ["B", 0.7414, 0.5613, 0.0599], ["O", 0.6011, 0.01, 0.8395], ["N", 0.0859, 0.6867, 0.5489], ["Si", 0.2163, 0.6377, 0.0198], ["N", 0.1602, 0.2751, 0.8538], ["B", 0.5231, 0.498, 0.3326], ["Si", 0.6855, 0.7435, 0.9309], ["O", 0.9413, 0.2151, 0.8929], ["O", 0.2512, 0.9383, 0.6516], ["Si", 0.1306, 0.4676, 0.3726], ["N", 0.1376, 0.8875, 0.987], ["N", 0.3863, 0.5199, 0.8088], ["N", 0.6535, 0.7637, 0.2562], ["Si", 0.2359, 0.8366, 0.7367], ["N", 0.0093, 0.4135, 0.9696], ["Si", 0.7023, 0.4285, 0.2576], ["Si", 0.6111, 0.9307, 0.9441], ["Si", 0.0587, 0.7955, 0.9028], ["O", 0.1073, 0.6788, 0.9547], ["B", 0.0026, 0.7232, 0.4608], ["O", 0.9321, 0.2254, 0.1464], ["B", 0.739, 0.7466, 0.1665], ["O", 0.423, 0.9518, 0.4481], ["Si", 0.8921, 0.4866, 0.6925], ["N", 0.6455, 0.9978, 0.2835], ["O", 0.3301, 0.7394, 0.7323], ["O", 0.0357, 0.7272, 0.2157], ["B", 0.7329, 0.2289, 0.3422], ["N", 0.0264, 0.956, 0.2128], ["N", 0.6151, 0.2099, 0.3728], ["N", 0.0967, 0.1099, 0.0281], ["B", 0.8262, 0.024, 0.6669], ["O", 0.3045, 0.3165, 0.4736], ["N", 0.9887, 0.4556, 0.3383], ["Si", 0.5164, 0.7158, 0.2525], ["O", 0.2351, 0.9963, 0.1631], ["B", 0.9814, 0.4675, 0.2171], ["Si", 0.0612, 0.6742, 0.695], ["O", 0.2333, 0.6796, 0.15], ["B", 0.5483, 0.5228, 0.1382], ["Si", 0.7279, 0.8829, 0.2952], ["N", 0.5505, 0.5316, 0.4527], ["Si", 0.2874, 0.2526, 0.7825], ["B", 0.6527, 0.0951, 0.7887], ["Si", 0.1873, 0.5805, 0.5623], ["O", 0.7898, 0.9298, 0.4137], ["O", 0.9929, 0.0431, 0.4011], ["O", 0.4083, 0.1576, 0.512], ["N", 0.7238, 0.679, 0.0572], ["N", 0.4175, 0.3208, 0.8133], ["B", 0.8548, 0.8878, 0.9338], ["O", 0.5202, 0.1628, 0.1796], ["O", 0.8248, 0.5166, 0.9889], ["N", 0.5455, 0.8003, 0.9244], ["Si", 0.4353, 0.7797, 0.009], ["N", 0.9321, 0.6281, 0.7392], ["B", 0.3349, 0.2373, 0.5448], ["Si", 0.6693, 0.0824, 0.4034], ["Si", 0.5399, 0.0313, 0.1878], ["Si", 0.069, 0.2045, 0.1406], ["Si", 0.3113, 0.6096, 0.7209], ["N", 0.3377, 0.582, 0.5767], ["Si", 0.3308, 0.0073, 0.7507], ["O", 0.1451, 0.466, 0.5074], ["O", 0.4747, 0.7302, 0.1242], ["O", 0.9261, 0.6497, 0.4149], ["N", 0.9599, 0.3829, 0.7392], ["O", 0.22, 0.3856, 0.3117], ["O", 0.073, 0.0647, 0.8204], ["O", 0.7943, 0.1466, 0.3932], ["N", 0.1702, 0.582, 0.7094], ["B", 0.4281, 0.4229, 0.7505], ["Si", 0.1664, 0.139, 0.8895], ["N", 0.3457, 0.8819, 0.0444], ["N", 0.0781, 0.5174, 0.1609], ["O", 0.4838, 0.5089, 0.0365], ["N", 0.7734, 0.3053, 0.2606], ["B", 0.8639, 0.6998, 0.8127], ["O", 0.345, 0.6695, 0.9623], ["O", 0.1736, 0.5953, 0.3477], ["N", 0.1042, 0.7927, 0.7655], ["N", 0.4256, 0.9568, 0.2346], ["N", 0.8306, 0.8245, 0.2059], ["O", 0.4425, 0.7883, 0.3431], ["O", 0.1474, 0.3092, 0.1147], ["N", 0.2989, 0.1217, 0.8313], ["O", 0.5513, 0.6073, 0.6731], ["Si", 0.968, 0.8338, 0.2602], ["N", 0.5586, 0.3929, 0.2802], ["Si", 0.0126, 0.3268, 0.8491], ["N", 0.6021, 0.1973, 0.7924], ["Si", 0.8905, 0.5219, 0.4264], ["B", 0.6739, 0.5568, 0.4616], ["O", 0.7517, 0.4914, 0.711], ["O", 0.6065, 0.0468, 0.5204], ["N", 0.9899, 0.832, 0.4112], ["N", 0.9066, 0.9869, 0.9607], ["B", 0.8674, 0.3094, 0.186], ["O", 0.09, 0.1433, 0.2599], ["N", 0.243, 0.4998, 0.0051], ["O", 0.7571, 0.0756, 0.7339], ["O", 0.7195, 0.6228, 0.5496], ["N", 0.9143, 0.7867, 0.8906], ["Si", 0.6897, 0.6061, 0.6874], ["B", 0.5132, 0.2541, 0.8055], ["B", 0.4304, 0.9007, 0.3436], ["O", 0.907, 0.4851, 0.5533], ["Si", 0.4688, 0.0432, 0.5402], ["O", 0.2807, 0.2427, 0.6464], ["B", 0.9072, 0.4485, 0.0269], ["B", 0.3017, 0.3213, 0.3587], ["B", 0.3341, 0.9415, 0.1509], ["N", 0.8938, 0.4197, 0.1482], ["N", 0.2983, 0.9106, 0.8472], ["N", 0.5042, 0.5754, 0.248], ["Si", 0.5152, 0.2586, 0.2823], ["B", 0.2597, 0.8973, 0.9582], ["O", 0.467, 0.4198, 0.6428], ["N", 0.7375, 0.8711, 0.9508], ["Si", 0.4747, 0.5384, 0.5749], ["N", 0.6713, 0.4978, 0.1337], ["Si", 0.1266, 0.4274, 0.0556], ["Si", 0.924, 0.9469, 0.4675], ["Si", 0.9721, 0.0891, 0.9158], ["N", 0.7375, 0.6888, 0.8038], ["B", 0.0353, 0.0482, 0.2948], ["Si", 0.3756, 0.5261, 0.9535], ["O", 0.4439, 0.0235, 0.6737], ["Si", 0.1295, 0.6346, 0.2247], ["Si", 0.1114, 0.9785, 0.0963], ["O", 0.3778, 0.268, 0.2932], ["O", 0.5686, 0.9925, 0.0587], ["N", 0.9007, 0.9755, 0.6041]]}, "run_times": ["r²SCAN and HSE06 on the channel's crystal in our DFT code (4 atoms): 11 s on 16 vCPUs (Intel Xeon).", "melt, quench and vibrations of the glass with PET-MAD, 6 runs (134 atoms): 2,565 to 3,136 s each on 4 vCPUs (AMD EPYC).", "r²SCAN relaxation of the glass in our DFT code, 6 runs (134 atoms): 119 to 272 s each on 16 vCPUs (AMD EPYC).", "levels of the glass in our DFT code, once with HSE06 and twice with dielectric-dependent PBE0, 6 runs (134 atoms): 158 to 208 s each on 16 vCPUs (AMD EPYC).", "melt and quench of the insulator on the channel with PET-MAD, 10 runs (314 atoms): 810 to 2,029 s each on 16 vCPUs (AMD EPYC, Intel Xeon).", "r²SCAN relaxation of the stack in our DFT code, 10 runs (404 atoms): 629 to 1,217 s each on 16 vCPUs (Intel Xeon)."]}